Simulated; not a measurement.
{"formula": "Cs2LiMoCl6", "space_group": "R-3m", "property": "band gap", "method": {"name": "HSE06, without phonons or spin–orbit coupling", "program": "dft", "known_error": "In our one test on a magnet of a 4d or 5d metal HSE06's gap was about 2 eV wider than the measured one, and in 44 magnetic insulators of 3d metals it missed by 0.7 eV on average."}, "notes": ["Whether the gap is direct is judged in the zone of the magnetic cell, which is twice as large as the crystal's primitive cell and folds its bands.", "Excitations within a partly filled d shell can absorb light far below this gap.", "An atomic sphere holds only a third to three quarters of a 4d or 5d ion's spin.", "The remaining notes are on the crystal's structure and ground state.", "r²SCAN+U+rVV10 can choose the wrong magnetic order, or give one to a crystal that really has none."], "caution": "The crystal's structure or ground state is in some doubt; see the notes after the results.", "structure": {"cell": {"a": 7.203, "c": 35.602}, "sites": [["Cs", "6c", 0, 0, 0.1258], ["Cs", "6c", 0, 0, 0.2902], ["Li", "6c", 0, 0, 0.4121], ["Mo", "3a", 0, 0, 0], ["Mo", "3b", 0, 0, 0.5], ["Cl", "18h", 0.1586, 0.8414, 0.4585], ["Cl", "18h", 0.1621, 0.8379, 0.04]], "relaxed_in": "r²SCAN+U+rVV10 (U = 2.7 eV on Mo)", "starting_structure": "a calculated one from the Alexandria database"}, "values": {"band_gap_eV": 3.61, "gap_type": "indirect", "least_direct_gap_eV": 3.66, "sizes_of_the_largest_moments_within_atomic_spheres_μB": {"Mo": 2.11}}, "ground_state": {"method": "r²SCAN+U+rVV10", "program": "dft", "energy_above_hull_meV_per_atom": 0, "band_gap_eV": 3.64, "magnetic_order": "antiferromagnetic"}, "notes_on_the_results": {"notes": ["The remaining notes are on the crystal's structure and ground state.", "The spins lie 7.2 Å or more apart and hardly couple, so they would be paramagnetic at all but the lowest temperatures.", "The gap in r²SCAN+U+rVV10 may be too narrow, but a U on Mo or W can also open a gap in a crystal that is really a metal."]}, "run_times": {"this_property": ["HSE06 single point with band energies (40 atoms, 9 k-points, bands at 7 k-points, spin-polarised): 2.2 min on 32 vCPUs (Intel Xeon).", "PBEsol+U single point (40 atoms, 2 k-points, spin-polarised): 25 s on 4 vCPUs (Intel Xeon).", "HSE06 single point (40 atoms, 9 k-points, spin-polarised): 55 s on 32 vCPUs (Intel Xeon).", "Together these used 1.7 vCPU-hours."]}}